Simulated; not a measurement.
{"formula": "Fe2Pd8Te", "space_group": "C2/m", "property": "relaxed structure and formation energy", "method": {"name": "r²SCAN", "program": "dft", "known_error": "On magnetic metals in our tests, it missed measured formation enthalpies by 0.08 eV per atom and volumes by 2% on average. Its competing phases and elements may have used any of our builds. Put on one zero, their energies agreed within 0.13 meV per atom in nine of ten, but about one magnetic run in fifty ended in another state."}, "notes": ["A learned potential took the relaxation's first steps, and DFT finished it. No distortion of lower symmetry was looked for, except any that an order of spins or orbitals brings, so the crystal may be unstable against one.", "The values with spin–orbit coupling rest on a further run, with no atom moved and the spins started along c. All the others leave it out.", "The hull is built from a list of measured and predicted phases of these elements, in the same method. Most of those were relaxed by a learned potential and then loosely by DFT, which in a few left the potential's cell as it was.", "In our tests the cohesive energies of 22 transition metals missed by 0.4 eV per atom on average, and a compound carries its elements' errors in proportion.", "The states at the Fermi level are averaged over about 0.1 eV.", "A label such as Pd1 counts that element's sites, in the structure's order.", "Our list of phases has no other structure of this formula, so none was compared.", "r²SCAN can give a metal moments that are too large, or that the real one lacks, and can choose the wrong order."], "caution": "Some of these results are doubtful; see the notes after them.", "structure": {"cell": {"a": 13.947, "b": 4.048, "c": 6.178, "beta": 105.6}, "sites": [["Fe", "4i", 0.2798, 0, 0.3462], ["Pd", "4i", 0.1007, 0, 0.4685], ["Pd", "4i", 0.1802, 0, 0.9247], ["Pd", "4i", 0.3416, 0, 0.7724], ["Pd", "4i", 0.4558, 0, 0.2669], ["Te", "2a", 0, 0, 0]], "relaxed_in": "r²SCAN", "before_relaxation": {"source": "a calculated one from the Alexandria database", "space_group": "C2/m", "cell": {"a": 14.09, "b": 4.05, "c": 6.231, "beta": 105.67}, "sites": [["Fe", "4i", 0.279, 0, 0.3484], ["Pd", "4i", 0.1006, 0, 0.4664], ["Pd", "4i", 0.1812, 0, 0.9211], ["Pd", "4i", 0.3446, 0, 0.7791], ["Pd", "4i", 0.4557, 0, 0.2685], ["Te", "2a", 0, 0, 0]]}}, "values": {"formation_energy_eV_per_atom": -0.174, "energy_above_hull_meV_per_atom": 39, "cohesive_energy_eV_per_atom": 4.21, "band_gap_eV": 0.0, "states_at_fermi_level_per_eV_per_atom": 0.6, "unenhanced_sommerfeld_coefficient_mJ_per_K2_per_mol_of_atoms": 1.42, "density_g_per_cm3": 10.78, "volume_Å3_per_atom": 15.27, "magnetic_order": "ferromagnetic", "kind_of_order_is_decided_in_this_method": false, "net_moment_μB_per_formula_unit": 8.34, "formation_energy_with_spin_orbit_eV_per_atom": -0.167, "band_gap_with_spin_orbit_eV": 0.0, "states_at_fermi_level_with_spin_orbit_per_eV_per_atom": 0.61, "dimensions_of_bonding": 3, "is_polar": false, "nearest_neighbours_Å": {"Fe–Pd": 2.54, "Pd–Te": 2.68}, "neighbours": {"Fe": "10 Pd at 2.54 to 2.80 Å and 2 Fe at 3.04 Å [cuboctahedron]", "Pd1": "3 Fe (2 at 2.68 and 1 at 2.80 Å), 8 Pd at 2.74 to 2.94 Å and 1 Te at 2.86 Å", "Pd2": "3 Fe (1 at 2.60 and 2 at 2.78 Å), 8 Pd at 2.66 to 2.83 Å and 1 Te at 2.68 Å", "Pd3": "3 Fe (1 at 2.54 and 2 at 2.61 Å), 7 Pd at 2.66 to 3.04 Å and 2 Te at 3.05 Å", "Pd4": "1 Fe at 2.63 Å, 2 Te at 2.78 Å and 9 Pd at 2.81 to 3.04 Å", "Te": "12 Pd at 2.68 to 3.05 Å [TePd₁₂ cuboctahedron]"}, "lowest_mixture_of_other_formulas": [{"formula": "Fe2Pd7", "space_group": "Fmmm", "share_of_atoms": 0.682, "formation_energy_eV_per_atom": -0.157, "structure_is_by_analogy": true}, {"formula": "Pd3Te2", "space_group": "R32", "share_of_atoms": 0.227, "formation_energy_eV_per_atom": -0.398, "structure_is_from": "OQMD"}, {"formula": "FePd2", "space_group": "I4/mmm", "share_of_atoms": 0.091, "formation_energy_eV_per_atom": -0.161, "structure_is_from": "Alexandria"}], "energy_above_that_mixture_meV_per_atom": 39}, "notes_on_the_results": {"notes": ["The formation energy is relative to ferromagnetic bcc Fe, fcc Pd (ferromagnetic in r²SCAN, unlike the real metal; the moments lower that metal by about 10 meV per Pd atom) and trigonal Te.", "The magnetic order is undecided, since the lowest states are too close to rank with confidence."]}, "run_times": {"relaxation_and_ground_state": ["The learned potential PET-OMat, first guess at the structure, which DFT may not use (11 atoms): 9 s on 4 vCPUs (AMD EPYC).", "r²SCAN single point, 2 runs (11 atoms): 15 s (72 k-points, spin-polarised) and 18 s (200 k-points, light settings) on 4 vCPUs (AMD EPYC).", "r²SCAN single point, 20 runs (spin-polarised): from 12 s (11 atoms, 240 k-points, light settings) to 53 s (22 atoms, 288 k-points) on 16 vCPUs (AMD EPYC), summing to 7.1 min.", "r²SCAN relaxation, 2 runs (spin-polarised): 24 s (11 atoms, 243 k-points, 5 steps) and 31 s (22 atoms, 120 k-points, 4 steps) on 16 vCPUs (AMD EPYC).", "r²SCAN single point with band energies (11 atoms, 576 k-points, bands at 398 k-points, spin-polarised): 53 s on 16 vCPUs (AMD EPYC).", "r²SCAN single point with density of states (11 atoms, 135 k-points, 1,080-point k-mesh for the density of states, spin-polarised): 21 s on 16 vCPUs (AMD EPYC).", "r²SCAN+SOC single point with density of states (11 atoms, 135 k-points, 1,080-point k-mesh for the density of states): 1.8 min on 16 vCPUs (AMD EPYC).", "Together these used 3.0 vCPU-hours."]}}